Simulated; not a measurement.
{"formula": "Sr3Ga3Al8", "space_group": "Immm", "property": "electric field gradients and quadrupole couplings", "method": {"name": "r²SCAN", "program": "dft", "known_error": "In our tests on 74 crystals, 83 quadrupole couplings of various elements lay typically 10% from the measured ones, and within 25% four times in five, though small ones can be far off."}, "notes": ["The gradients are for atoms at rest. Vzz is the tensor's principal value of largest size. A coupling is the size of eQVzz/h, for the isotope's tabulated quadrupole moment Q (Stone, IAEA, INDC(NDS)-0833, 2021). A site's number counts its element's sites in the structure's order."], "caution": "Some of these results are doubtful; see the notes after them.", "values": {"sites": {"Sr1": {"Vzz_1e21_V_per_m2": -1.93, "asymmetry": 0.36, "isotope": "87Sr", "quadrupole_coupling_size_MHz": 14.2, "highest_NQR_line_MHz": 2.35}, "Sr2": {"Vzz_1e21_V_per_m2": 1.63, "asymmetry": 0.09, "isotope": "87Sr", "quadrupole_coupling_size_MHz": 12.0, "highest_NQR_line_MHz": 2.0}, "Ga1": {"Vzz_1e21_V_per_m2": -6.17, "asymmetry": 0.02, "isotope": "69Ga", "quadrupole_coupling_size_MHz": 25.5, "highest_NQR_line_MHz": 12.8}, "Ga2": {"Vzz_1e21_V_per_m2": 3.57, "asymmetry": 0.36, "isotope": "69Ga", "quadrupole_coupling_size_MHz": 14.8, "highest_NQR_line_MHz": 7.54}, "Al1": {"Vzz_1e21_V_per_m2": -1.82, "asymmetry": 0.86, "Vzz_axis": "at 60° to its shortest bond (to Al)", "isotope": "27Al", "quadrupole_coupling_size_MHz": 6.46, "highest_NQR_line_MHz": 1.75}, "Al2": {"Vzz_1e21_V_per_m2": 0.4, "asymmetry": 0.65, "Vzz_axis": "at 14° to its shortest bond (to Ga)", "isotope": "27Al", "quadrupole_coupling_size_MHz": 1.41, "highest_NQR_line_MHz": 0.394}}}, "structure": {"cell": {"a": 4.514, "b": 10.47, "c": 12.949}, "sites": [["Sr", "2a", 0, 0, 0], ["Sr", "4i", 0, 0, 0.3194], ["Ga", "2d", 0.5, 0, 0.5], ["Ga", "4h", 0, 0.2189, 0.5], ["Al", "8l", 0, 0.2701, 0.1432], ["Al", "8l", 0, 0.3704, 0.3373]], "relaxed_in": "r²SCAN", "starting_structure": "a calculated one from the Alexandria database"}, "ground_state": {"method": "r²SCAN", "program": "dft", "energy_above_hull_meV_per_atom": 128, "magnetic_order": "none"}, "notes_on_the_results": {"notes": ["By Löwdin's projections, Al1's p orbital along the axis of Vzz holds 0.76 electrons, and the two across it 0.62 each on average; Al2's p orbital along the axis of Vzz holds 0.70 electrons, and the two across it 0.74 each on average. These counts move charge from anions to cations, so they compare only between sites with like neighbours, and to about 0.03 electron. In our tests an imbalance of under 0.2 electron followed the gradient poorly.", "At Sr1, Sr2, Ga1 and Ga2, a coarser mesh of k-points may change the gradient by up to a quarter, or by 0.04 × 10²¹ V/m² where it is small.", "Where the asymmetry is near 1, Vzz's sign and axis say little."]}, "run_times": {"this_property": ["r²SCAN single point with electric field gradients, 2 runs (14 atoms): 5 s (288 k-points) and 19 s (648 k-points) on 16 vCPUs.", "r²SCAN single point (14 atoms, 288 k-points): 6 s on 16 vCPUs (AMD EPYC).", "Together these used 8.0 vCPU-minutes."]}}